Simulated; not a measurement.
{"property": "core-level binding energies and their shifts (XPS)", "surface": "hydroxylated α-Al₂O₃(0001), with 15.3 bridging OH per nm²", "species": "hexyne (3-hexyne), adsorbed whole. No atom of it is within bonding distance of the surface, and it has no ordinary hydrogen bond.", "structure_from": "r²SCAN+rVV10 in our DFT code relaxed it, after a search with a learned potential. It's the lowest structure found in which the adsorbate stays whole, and its reactions, which may lead lower, weren't searched for. In that functional it lies at -0.77 eV from the clean slab and the free adsorbate.", "series": ["Core levels after adsorption of hexyne on hydroxylated crystalline oxides, changing the oxide", "Core levels after adsorption of hexyne on the metals, nitrides and oxides that meet in selective deposition, changing the surface"], "slab": "The slab was cut from the bulk crystal, with 4 Al–O₃–Al layers, of which the lowest is held. Each outer Al was replaced by three H. Its back is bare and relaxed. Here its cell has 49 Al, 84 O, 31 H and 6 C in all, on 1.37 nm², which makes 0.73 of the added species per nm².", "definition": "A binding energy is the energy that takes one electron out of that atom's core shell, with the other electrons relaxed and the nuclei held, as in the main line of an X-ray photoelectron spectrum (XPS). It counts from the clean face's vacuum level, with the substrate's own lines held where they are on the clean face, as spectra are aligned in practice. A measured spectrum counts from the sample's Fermi level, and so lies several eV lower, so it's the distances between the lines here, the substrate's included, that compare with one. A shift is this line less the other, so that a positive one is a higher binding energy. Its initial-state part is the change in the depth of the shell's Kohn–Sham level without a hole, and its final-state part is the rest, which is negative where the hole is better screened. Satellites, multiplets and vibrations are left out.", "method": "Plane-wave PAW DFT in VASP 6.6.1, in r²SCAN, HSE06 and PBEsol, all on that one structure, with a cutoff of 450 eV, real-space projectors, Gaussian smearing of 0.05 eV, the Γ point, and the Coulomb kernel cut off across the vacuum. The PAW files are Al_GW, O, H and C. Each energy is the difference of two self-consistent total energies, with and without the hole (ΔSCF). The hole is spherical and has no spin, and the rest of the core is frozen. The runs have no spin. The electron leaves the slab. Our own classical correction turns the thin slab, with a hole in every cell, into a thick solid with one hole. It treats the hole as a charge in a layered dielectric (after Komsa and Pasquarello, Phys. Rev. Lett. 110, 095505, 2013), whose permittivity is the slab's own answer to a field in r²SCAN. With a hole the bands' fillings are held, with few or no empty bands, so VASP's warnings of too few bands and of their order are expected. The energy is minimised until a step gains under 3 meV, or for at most 16 steps (twice, if those still gain over 30), in PBEsol from the ground state's orbitals, and then in each other functional from the last one's. That aims at the state which grows out of the ground state, though where the hole pulls an empty level down, electrons can drift into it. Charges are Bader's, from critic2, and count the hole's own. They're only a rough guide to a shift, since a hole makes its atom's basin swell, and the border between two atoms of one element moves easily. So a species' gain of Bader electrons overstates what the hole draws from the slab, most of all where its atom is bonded to the surface. A bond here is a distance within about 0.4 Å of the sum of two covalent radii.", "scale": "The calculation gives only differences, so each functional is made to match one measured line of each element, which no shift depends on: C 1s at 290.84 eV in CH4 gas (as given by Wang and Chong, 2025); Al 2p3/2 at 72.7 eV from the Fermi level in aluminium (as given by Preobrajenski et al., 2021), with HSE06 made to match r²SCAN on AlCl3 gas instead; O 1s at 539.9 eV in H2O gas (as given by Ozaki et al., 2016). ", "known_errors": "Our lab check was on OH, water and small molecules on oxides, half of them on TiO₂. r²SCAN missed 14 measured shifts between two lines of one element in one sample by 0.30 eV on average, or 11% of their mean size (HSE06 by 0.31 eV and PBEsol by 0.29 eV), and by 1.1 at most, and had the right sign in 14 of the 14 of 0.2 eV or more. It missed 4 distances between lines of unlike elements by 0.34 eV on average, or 0.16% (HSE06 by 0.26 eV and PBEsol by 0.53 eV), and by 0.5 at most. That met our own marks. The scale of Al is set in a metallic crystal, and carries over to other materials less well. On such scales r²SCAN's binding energies of gases were off from measurements by -0.1 to +0.1 eV for Sn, -1.2 to -0.3 eV for Ti, -1.1 to -0.3 eV for Cr, +0.3 to +0.4 eV for Fe and +0.2 to +0.9 eV for Co (at most 0.3%), and no other element was tested. A distance between such a line and another element's has that error too, and shifts between like compounds should be surer. On the molecules by which we chose the PAW files, r²SCAN's shifts differed on average from those of all-electron PySCF, whose whole core relaxes, by 0.05 eV for C (1%; 10 molecules; 0.03 eV in the final-state part alone), 0.15 eV for Al (6%; 6 molecules; 0.09 eV in the final-state part alone) and 0.03 eV for O (2%; 8 molecules; 0.05 eV in the final-state part alone). In tests on a few insulators and semiconductors, a line moved by 0.03 eV on average and 0.16 at most with the holes twice as far apart, at the same coverage (21 holes, in PBEsol); by 0.03 eV on average and 0.10 at most with a thicker slab (9 holes, in PBEsol); by 0.01 eV on average and 0.08 at most with a finer k-mesh (15 holes, in PBEsol); by 0.03 eV on average and 0.13 at most with a cutoff of 600 eV and exact projectors (9 holes, in r²SCAN). Between our thin slabs of one compound, the distance of the substrate's own lines from each other varies by up to about 0.4 eV (0.7 in SrTiO₃). No shift of a surface species from a free molecule was checked against measurements, and such a one also has the error of the face's vacuum level. The lines are for this coverage, and include the field of the species in the other cells. In three PBEsol tests outside metals, a quarter of the coverage moved a line by 0.14 to 0.37 eV, or 14 to 27% of the species' change to the vacuum level. A line also depends on its structure: bonds 0.02 Å shorter moved one molecule's Hf 4f by 0.22 eV.", "substrate": {"about": "Its own lines are of a hole on one atom near the clean slab's middle, which is only 4 Å under its outermost atoms, moved by their initial-state shifts to the mean of that element's atoms there.", "binding_energy_eV": {"Al 2p3/2": {"r²SCAN": 77.52, "HSE06": 77.42, "PBEsol": 77.28}, "O 1s": {"r²SCAN": 534.24, "HSE06": 534.16, "PBEsol": 534.34}}, "standard_deviation_of_those_atoms'_levels_in_r²SCAN_eV": {"Al": 0.13, "O": 0.04}, "electronic_permittivity_in_the_slab's_middle_in_r²SCAN": 3.2, "change_of_the_vacuum_level_from_the_clean_face's_in_r²SCAN_eV": 0.04}, "lines": [{"line": "C 1s", "atom": "C1", "which_is": "C in hexyne (which has no bond to the surface), bonded to 2 C", "atoms_like_it_with_itself": 2, "bond_lengths_ang": {"C": [1.21, 1.45]}, "height_over_the_clean_face's_outermost_heavy_atom_ang": 3.0, "binding_energy_eV": {"r²SCAN": 289.11, "HSE06": 289.2, "PBEsol": 289.21}, "shifts": [{"from": "free hexyne's C bonded to 2 C", "eV": {"r²SCAN": -0.69, "HSE06": -0.69, "PBEsol": -0.72}, "initial-state_part_in_r²SCAN_eV": 0.2, "final-state_part_in_r²SCAN_eV": -0.89}], "in_r²SCAN": {"bader_charge_without_and_with_the_hole_e": [null, -1.29], "species'_gain_of_bader_electrons_with_the_hole": 0.08, "correction_for_the_hole's_images_already_included_eV": 2.62}}, {"line": "C 1s", "atom": "C2", "which_is": "C in hexyne (which has no bond to the surface), bonded to 2 H and 2 C", "atoms_like_it_with_itself": 2, "bond_lengths_ang": {"H": [1.09, 1.1], "C": [1.45, 1.53]}, "height_over_the_clean_face's_outermost_heavy_atom_ang": 3.0, "binding_energy_eV": {"r²SCAN": 290.25, "HSE06": 290.25, "PBEsol": 290.21}, "shifts": [{"from": "free hexyne's C bonded to 2 H and 2 C", "eV": {"r²SCAN": -1.03, "HSE06": -1.04, "PBEsol": -1.08}, "initial-state_part_in_r²SCAN_eV": -0.17, "final-state_part_in_r²SCAN_eV": -0.86}], "in_r²SCAN": {"bader_charge_without_and_with_the_hole_e": [0.13, -1.08], "species'_gain_of_bader_electrons_with_the_hole": 0.06, "range_of_the_like_atoms'_initial-state_shifts_from_this_one_eV": [0.0, 0.07], "correction_for_the_hole's_images_already_included_eV": 2.62}}, {"line": "C 1s", "atom": "C3", "which_is": "C in hexyne (which has no bond to the surface), bonded to 3 H and C", "atoms_like_it_with_itself": 2, "bond_lengths_ang": {"H": [1.09, 1.09, 1.09], "C": [1.53]}, "height_over_the_clean_face's_outermost_heavy_atom_ang": 3.1, "binding_energy_eV": {"r²SCAN": 289.63, "HSE06": 289.66, "PBEsol": 289.61}, "shifts": [{"from": "free hexyne's C bonded to 3 H and C", "eV": {"r²SCAN": -0.95, "HSE06": -0.96, "PBEsol": -1.0}, "initial-state_part_in_r²SCAN_eV": -0.08, "final-state_part_in_r²SCAN_eV": -0.87}], "in_r²SCAN": {"bader_charge_without_and_with_the_hole_e": [0.0, -1.1], "species'_gain_of_bader_electrons_with_the_hole": 0.06, "correction_for_the_hole's_images_already_included_eV": 2.63}}], "agreement_of_the_functionals": {"shifts_whose_sign_they_agree_on": 3, "shifts_whose_sign_they_disagree_on": 0, "their_mean_span": "0.04 eV, or 5% of the shifts' mean size"}, "structure": {"about": "In Å, with z along the outward normal. The atoms with lines are numbered, and the rest of the species and the slab's nearest atoms follow.", "cell_ang": [[12.576, 0.0, 0.0], [-6.288, 10.891, 0.0], [0.0, 0.0, 21.0]], "atoms": ["C1 0.00 0.00 0.00", "C2 1.71 -2.04 -0.01", "C3 -0.19 2.48 0.07", "C 3.17 -1.60 0.11", "C 0.78 -0.93 -0.01", "C -0.92 1.13 0.02", "H 3.44 -0.98 -0.75", "H 3.83 -2.47 0.13", "H 3.34 -1.02 1.02", "H 1.46 -2.71 0.82", "H 1.58 -2.60 -0.94", "H -1.55 1.07 -0.86", "H -1.58 1.03 0.89", "H 0.43 2.55 0.96", "H -0.92 3.30 0.11", "H 0.44 2.61 -0.81", "H -1.13 3.22 -2.19", "H 1.92 -4.32 -2.26", "H -1.54 0.85 -3.05", "H 2.93 -0.68 -3.03", "H 0.85 0.42 -2.19", "H 4.28 -3.02 -2.19", "O -2.31 0.25 -3.04", "H -0.25 -1.43 -2.17", "O 1.29 3.35 -3.03", "O 1.47 -3.98 -3.03", "H 5.47 -1.15 -2.23", "O 2.19 -1.31 -3.05", "H -3.54 1.97 -2.22", "O 5.06 -0.86 -3.04", "O -1.27 2.92 -3.08", "H 0.06 5.08 -2.22", "H 3.38 1.59 -2.18", "O 0.55 0.70 -3.06", "O -0.37 -1.75 -3.07", "H 2.04 3.96 -3.01", "Al 2.58 -2.84 -3.94", "H -0.67 -3.81 -2.99", "O 3.23 1.35 -3.09", "O 4.12 -3.31 -3.09"]}, "run_times": ["the ground state of a slab in VASP, in PBEsol and then r²SCAN and then HSE06, with its answer to a field (170 atoms): 1,782 s on 16 vCPUs (AMD EPYC).", "a core hole of a slab in VASP, in PBEsol and then r²SCAN and then HSE06, 3 runs (170 atoms): 863 to 1,113 s each on 16 vCPUs (AMD EPYC, Intel Xeon)."]}